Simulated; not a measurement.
{"formula": "TaRhCu", "space_group": "Imm2", "property": "relaxed structure and formation energy", "method": {"name": "r²SCAN", "program": "dft", "known_error": "On alloys and other crystals with few anions or none in our tests, it missed measured formation enthalpies by 0.05 eV per atom and volumes by 1.5% on average. Its competing phases and elements may have used any of our builds. Put on one zero, their energies agreed within 0.13 meV per atom in nine of ten, but about one magnetic run in fifty ended in another state."}, "notes": ["A learned potential took the relaxation's first steps, and DFT finished it. No distortion of lower symmetry was looked for, except any that an order of spins or orbitals brings, so the crystal may be unstable against one.", "The values with spin–orbit coupling rest on a further run, with no atom moved. All the others leave it out.", "The hull is built from a list of measured and predicted phases of these elements, in the same method. Most of those were relaxed by a learned potential and then loosely by DFT, which in a few left the potential's cell as it was.", "In our tests the cohesive energies of 22 transition metals missed by 0.4 eV per atom on average, and a compound carries its elements' errors in proportion.", "The states at the Fermi level are averaged over about 0.1 eV.", "The formation energy is relative to bcc Ta, fcc Rh and fcc Cu.", "Our list of phases has no other structure of this formula, so none was compared."], "structure": {"cell": {"a": 2.885, "b": 3.648, "c": 8.177}, "sites": [["Ta", "2a", 0, 0, 0], ["Rh", "2a", 0, 0, 0.3291], ["Cu", "2a", 0, 0, 0.6681]], "relaxed_in": "r²SCAN", "before_relaxation": {"source": "a calculated one from the Alexandria database", "space_group": "Imm2", "cell": {"a": 2.891, "b": 3.714, "c": 8.24}, "sites": [["Ta", "2a", 0, 0, 0], ["Rh", "2a", 0, 0, 0.3298], ["Cu", "2a", 0, 0, 0.6679]]}}, "values": {"formation_energy_eV_per_atom": -0.337, "energy_above_hull_meV_per_atom": 21, "cohesive_energy_eV_per_atom": 6.1, "band_gap_eV": 0.0, "states_at_fermi_level_per_eV_per_atom": 0.58, "unenhanced_sommerfeld_coefficient_mJ_per_K2_per_mol_of_atoms": 1.36, "density_g_per_cm3": 13.41, "volume_Å3_per_atom": 14.34, "magnetic_order": "none", "formation_energy_with_spin_orbit_eV_per_atom": -0.34, "band_gap_with_spin_orbit_eV": 0.0, "states_at_fermi_level_with_spin_orbit_per_eV_per_atom": 0.57, "dimensions_of_bonding": 3, "is_polar": true, "nearest_neighbours_Å": {"Rh–Cu": 2.67, "Ta–Rh": 2.69}, "neighbours": {"Ta": "5 Rh (1 at 2.69 and 4 at 2.71 Å), 5 Cu (4 at 2.70 and 1 at 2.71 Å) and 2 Ta at 2.89 Å [cuboctahedron]", "Rh": "5 Cu (4 at 2.67 and 1 at 2.77 Å), 5 Ta (1 at 2.69 and 4 at 2.71 Å) and 2 Rh at 2.89 Å [cuboctahedron]", "Cu": "5 Rh (4 at 2.67 and 1 at 2.77 Å), 5 Ta (4 at 2.70 and 1 at 2.71 Å) and 2 Cu at 2.89 Å [cuboctahedron]"}, "lowest_mixture_of_other_formulas": [{"formula": "TaRh2Cu", "space_group": "I4/mmm", "share_of_atoms": 0.533, "formation_energy_eV_per_atom": -0.489, "structure_is_from": "Alexandria"}, {"formula": "Ta3Rh", "space_group": "Pm-3n", "share_of_atoms": 0.267, "formation_energy_eV_per_atom": -0.364, "structure_is_by_analogy": true}, {"formula": "Cu", "share_of_atoms": 0.2}], "energy_above_that_mixture_meV_per_atom": 21}, "notes_on_the_results": {"notes": ["No lower state came from starting with parallel or opposed spins."]}, "run_times": {"relaxation_and_ground_state": ["The learned potential PET-MAD, first guess at the structure, which DFT may not use (3 atoms): 13 s on 4 vCPUs (AMD EPYC).", "r²SCAN single point, 11 runs: from 8 s (3 atoms, 800 k-points, light settings) to 27 s (6 atoms, 480 k-points, spin-polarised, light settings) on 4 vCPUs (AMD EPYC), summing to 2.6 min.", "r²SCAN relaxation (3 atoms, 960 k-points, 5 steps): 17 s on 4 vCPUs (AMD EPYC).", "r²SCAN relaxation (3 atoms, 5,488 k-points, 6 steps): 19 s on 16 vCPUs (AMD EPYC).", "r²SCAN single point with band energies (3 atoms, 1,125 k-points, bands at 711 k-points): 21 s on 4 vCPUs (AMD EPYC).", "r²SCAN single point with density of states (3 atoms, 3,087 k-points): 24 s on 4 vCPUs (AMD EPYC).", "r²SCAN+SOC single point with density of states (3 atoms, 3,087 k-points): 28 s on 16 vCPUs (AMD EPYC).", "Together these used 28 vCPU-minutes."]}}